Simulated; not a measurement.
{"formula": "Ba9Ca3Mo4N16", "space_group": "P2_1", "property": "refractive index and optical absorption", "method": {"name": "r²SCAN by independent particles, moved to HSE06's gap, without excitons, local fields, phonons or spin–orbit coupling", "program": "dft", "known_error": "In our tests on 54 crystals with direct gaps over 1.2 eV, it missed the refractive index measured below the gap by 3% on average, while Abbe numbers were about a quarter too high, and absorption near the edge was often only half the measured."}, "notes": ["The onsets share the error of HSE06's gap. In our tests on 150 semiconductors to which it gave 1 to 4 eV, HSE06 missed the measured gap by 0.3 eV on average, and was up to about 1 eV too narrow in ionic ones.", "Coordinates of k are in the reciprocal axes of the conventional cell.", "The remaining notes are on the crystal's structure and ground state.", "The gap in r²SCAN is typically 20 to 30% too narrow, by our tests."], "structure": {"cell": {"a": 10.038, "b": 10.481, "c": 12.045, "beta": 89.71}, "sites": [["Ba", "2a", 0.0441, 0, 0.1153], ["Ba", "2a", 0.0591, 0.4979, 0.3806], ["Ba", "2a", 0.125, 0.7039, 0.6458], ["Ba", "2a", 0.1328, 0.192, 0.8541], ["Ba", "2a", 0.2144, 0.1049, 0.3905], ["Ba", "2a", 0.3707, 0.2772, 0.1405], ["Ba", "2a", 0.3668, 0.7564, 0.3548], ["Ba", "2a", 0.4467, 0.4693, 0.8807], ["Ba", "2a", 0.4431, 0.9649, 0.6167], ["Ca", "2a", 0.2171, 0.6209, 0.1023], ["Ca", "2a", 0.2911, 0.3541, 0.6076], ["Ca", "2a", 0.2819, 0.8494, 0.8983], ["Mo", "2a", 0.0338, 0.3329, 0.1149], ["Mo", "2a", 0.0296, 0.8209, 0.3744], ["Mo", "2a", 0.4498, 0.6379, 0.6175], ["Mo", "2a", 0.4673, 0.1382, 0.8789], ["N", "2a", 0.0689, 0.4507, 0.6912], ["N", "2a", 0.0783, 0.9421, 0.8064], ["N", "2a", 0.0778, 0.7345, 0.9744], ["N", "2a", 0.0921, 0.2168, 0.5538], ["N", "2a", 0.1196, 0.2253, 0.2127], ["N", "2a", 0.1181, 0.7216, 0.2681], ["N", "2a", 0.165, 0.412, 0.0268], ["N", "2a", 0.1548, 0.8799, 0.4764], ["N", "2a", 0.3196, 0.5681, 0.5257], ["N", "2a", 0.3389, 0.0598, 0.9687], ["N", "2a", 0.3734, 0.7417, 0.7275], ["N", "2a", 0.3812, 0.2439, 0.7772], ["N", "2a", 0.4201, 0.5259, 0.1971], ["N", "2a", 0.4235, 0.7389, 0.0309], ["N", "2a", 0.4391, 0.2414, 0.4699], ["N", "2a", 0.4506, 0.008, 0.3194]], "relaxed_in": "r²SCAN", "starting_structure": "a calculated one from the Materials Project"}, "values": {"refractive_index_at_long_wavelengths": 2.35, "electronic_permittivity": 5.5, "refractive_index_at_589_nm": 2.48, "refractive_index_at_589_nm_by_polarisation": {"at 4° from a": 2.47, "along b": 2.48, "nearly perpendicular to the ab plane": 2.48}, "birefringence_at_long_wavelengths": 0.007, "birefringence_at_589_nm": 0.012, "abbe_number": 13, "onset_of_direct_absorption_at_1_per_μm_eV": 3.21, "onset_above_band_gap_eV": 0.17, "onset_of_direct_absorption_at_10_per_μm_eV": 3.54, "direct_absorption_at_589_nm_per_μm": 0, "efficiency_of_an_ideal_solar_cell_0.5_μm_thick_by_direct_absorption_percent": 2.8}, "ground_state": {"method": "r²SCAN", "program": "dft", "energy_above_hull_meV_per_atom": 8, "magnetic_order": "none"}, "notes_on_the_results": {"notes": ["Every transition is moved up by 0.66 eV, which makes the least direct gap 3.04 eV, as in HSE06. That is also its band gap.", "The transition across r²SCAN's least direct gap, at the zone-boundary point k = (0, 0, 0.5), is weak: its Kane energy 2|p|²/m is 0.08 eV, as a mean over polarisations. The first transition at that point whose mean Kane energy is 1 eV or more lies 1.05 eV higher.", "Some polarisation reaches 1 per μm at 3.15 eV, and at 3.29 eV all of them do, a spread of 0.14 eV. The first polarisation lies along b and the last at 41° from c, 90° apart.", "Up to 10 eV, the mean ε₂, smoothed by 0.1 eV, has a peak of 6.7 at 6.5 eV.", "Sunlight (AM1.5G) offers 1.7 mA/cm² above the band gap of 3.04 eV, of which a film 500 nm thick on a mirror, with no reflection at its front, absorbs 1.1. With only the radiative loss of a perfect absorber with that gap, a film's efficiency would be 2.8%."]}, "run_times": {"this_property": ["HSE06 single point with band energies (64 atoms, 4 k-points, bands at 5 k-points): 46 s on 32 vCPUs (AMD EPYC).", "r²SCAN single point with independent-particle optics (64 atoms, 3×3×3 k-mesh, 658 bands, k·p interpolation between the k-points): 2.7 min on 16 vCPUs (AMD EPYC).", "r²SCAN single point with independent-particle optics (64 atoms, 3×3×3 k-mesh, 1 k-point for the optics, 260 empty bands): 1.8 min on 16 vCPUs (AMD EPYC).", "Together these used 98 vCPU-minutes."]}}